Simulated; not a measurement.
{"formula": "CaSn3(P2O7)2", "space_group": "P2_1/c", "property": "Mössbauer parameters", "of": {"nucleus": "119Sn"}, "method": {"name": "r²SCAN", "program": "dft", "known_error": "In our tests its isomer shifts missed 27 measured ones by 0.12 mm/s on average, and its splittings were typically a quarter off, and too large for tin(II)."}, "notes": ["The parameters are for atoms at rest. Velocities are for the γ ray of 23.87 keV. The splitting has the sign of eQVzz, for the excited level's tabulated quadrupole moment Q of −132 mb (Stone, IAEA, INDC(NDS)-0833, 2021). A site's number counts its element's sites in the structure's order.", "The isomer shift is against CaSnO₃ or SnO₂, from the density at the nucleus by a straight line that is fitted to the measured shifts of 27 sites. How well it ranks similar crystals hasn't been tested.", "Spin–orbit coupling is left out, which can move the gradients at and beside Sn. In our tests it moved some heavy elements' by next to nothing, and Bi's in Bi₂Se₃ by over half.", "Where the asymmetry is near 1, the signs and Vzz's axis say little.", "The remaining notes are on the crystal's structure and ground state.", "The gap in r²SCAN is typically 20 to 30% too narrow, by our tests."], "caution": "The crystal's structure or ground state is in some doubt; see the notes after the results.", "values": {"sites": {"Sn1": {"isomer_shift_mm_per_s": 4.21, "quadrupole_splitting_mm_per_s": 0.7, "Vzz_1e21_V_per_m2": -7.56, "asymmetry": 0.83, "Vzz_axis": "at 52° to its shortest bond (to O)"}, "Sn2": {"isomer_shift_mm_per_s": 3.1, "quadrupole_splitting_mm_per_s": 2.27, "Vzz_1e21_V_per_m2": -26.1, "asymmetry": 0.55, "Vzz_axis": "at 44° to its shortest bond (to O)"}}, "mean_isomer_shift_mm_per_s": 3.47}, "structure": {"cell": {"a": 8.812, "b": 7.163, "c": 10.234, "beta": 104.92}, "sites": [["Ca", "2a", 0, 0, 0], ["Sn", "2b", 0.5, 0, 0], ["Sn", "4e", 0.2908, 0.1288, 0.4653], ["P", "4e", 0.067, 0.0598, 0.6841], ["P", "4e", 0.307, 0.7214, 0.1795], ["O", "4e", 0.1106, 0.5505, 0.8677], ["O", "4e", 0.1349, 0.2024, 0.6014], ["O", "4e", 0.1285, 0.6423, 0.1559], ["O", "4e", 0.1178, 0.0936, 0.8345], ["O", "4e", 0.2781, 0.5912, 0.6074], ["O", "4e", 0.3877, 0.5808, 0.106], ["O", "4e", 0.3868, 0.7271, 0.328]], "relaxed_in": "r²SCAN", "starting_structure": "a calculated one from the Materials Project"}, "ground_state": {"method": "r²SCAN", "program": "dft", "energy_above_hull_meV_per_atom": 67, "magnetic_order": "none"}, "notes_on_the_results": {"notes": ["By Löwdin's projections, Sn1's valence shell holds 1.85 s and 1.20 p electrons, of which the p orbital along the axis of Vzz holds 0.51 electrons, and the two across it 0.34 each on average; Sn2's valence shell holds 1.60 s and 1.29 p electrons, of which the p orbital along the axis of Vzz holds 0.61 electrons, and the two across it 0.34 each on average. These counts move charge from anions to cations, so they compare only between sites with like neighbours, and to about 0.03 electron. In our tests such counts followed large changes of a gradient, but not always those of about 10%. In a few test crystals an s electron was worth about +3.6 mm/s of shift, and a p electron −0.4.", "The remaining notes are on the crystal's structure and ground state.", "The crystal's relaxation moved far from the starting structure."]}, "run_times": {"this_property": ["r²SCAN single point with electric field gradients (44 atoms, 60 k-points): 37 s on 16 vCPUs (Intel Xeon).", "r²SCAN single point (44 atoms, 60 k-points): 37 s on 16 vCPUs (Intel Xeon).", "Together these used 20 vCPU-minutes."]}}